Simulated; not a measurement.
{"formula": "Y4RhSn8", "space_group": "Pmm2", "property": "plasma frequency and Fermi velocity", "method": {"name": "r²SCAN", "program": "The DFT code and BoltzTraP2 26.3.1", "known_error": "In our tests on 28 metals, its plasma frequencies missed the measured ones by 13% in the median and were mostly too high, most of all in the magnets Fe and FeSn, at 1.7 and 2.6 times the measured."}, "notes": ["BoltzTraP2 interpolated the bands from 2016 irreducible k-points. The sums over the Fermi surface are at 300 K, without spin–orbit coupling. The plasma frequency is Drude's, unscreened. All electrons are taken to have one mean free path λ, which isn't calculated. Correlations that make electrons heavier are left out."], "values": {"plasma_frequency_eV": 3.58, "rms_fermi_velocity_1e5_m_per_s": 5.34, "resistivity_times_mean_free_path_1e-16_ohm_m2": 21.7, "lowest_plasma_frequency_eV": 2.3, "highest_plasma_frequency_eV": 4.33, "resistivity_times_mean_free_path_along_best_axis_1e-16_ohm_m2": 14.9, "resistivity_times_mean_free_path_along_worst_axis_1e-16_ohm_m2": 49.0}, "structure": {"cell": {"a": 4.381, "b": 4.431, "c": 17.034}, "sites": [["Y", "1a", 0, 0, 0], ["Y", "1b", 0, 0.5, 0.4884], ["Y", "1c", 0.5, 0, 0.1983], ["Y", "1d", 0.5, 0.5, 0.7033], ["Rh", "1a", 0, 0, 0.7832], ["Sn", "1a", 0, 0, 0.3442], ["Sn", "1a", 0, 0, 0.6342], ["Sn", "1b", 0, 0.5, 0.1609], ["Sn", "1b", 0, 0.5, 0.8632], ["Sn", "1c", 0.5, 0, 0.5213], ["Sn", "1c", 0.5, 0, 0.8648], ["Sn", "1d", 0.5, 0.5, 0.0423], ["Sn", "1d", 0.5, 0.5, 0.3411]], "relaxed_in": "r²SCAN", "starting_structure": "a calculated one from the Alexandria database"}, "ground_state": {"method": "r²SCAN", "program": "dft", "energy_above_hull_meV_per_atom": 34, "magnetic_order": "none"}, "notes_on_the_results": {"notes": ["The plasma frequency is 4.33 eV along a, 3.80 along b and 2.30 along c, with a root mean square of 3.58. On their own k-mesh, these sums have 0.44 states per eV and atom at the Fermi level.", "The resistivity times λ is 14.9 × 10⁻¹⁶ Ω m² along a, 19.8 along b and 49.0 along c, with a harmonic mean of 21.7."]}, "run_times": {"this_property": ["r²SCAN single point with band energies, 10 runs (13 atoms, 160 k-points): from 21 s (bands at 56 k-points) to 88 s (bands at 1,008 k-points) on 16 vCPUs (AMD EPYC), summing to 10 min.", "BoltzTraP2, band interpolation and Boltzmann transport, 5 runs (13 atoms): from 3 s (7 bands, 130 irreducible k-points) to 20 s (8 bands, 2,016 irreducible k-points) on 4 vCPUs (Intel Xeon), summing to 39 s.", "Together these used 2.7 vCPU-hours."]}}